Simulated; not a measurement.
{"formula": "MnTiO3", "space_group": "R-3", "property": "the optical frequencies, with the atoms that move in each", "method": {"name": "lattice dynamics at Γ, starting from the crystal as relaxed in r²SCAN+D4", "program": "our DFT code", "run_in": "r²SCAN+D4", "as_run": ["Our DFT code calculated the vibrations at Γ from displacements in r²SCAN+D4, for the relaxed crystal, in its magnetic order."], "in_general": "The harmonic frequencies at the zone centre of the primitive cell are calculated in the ground state's own method and magnetic order, for a metal or an insulator. They leave out the longitudinal shift, anharmonicity and the rest of the zone, so they can't show that a crystal is stable. Against 15 or more crystals' measurements, r²SCAN's and HSE06's highest frequency was typically 2 or 3% off, more if soft. Our DFT code gives the force constants, or VASP the forces on displaced atoms, from which our own scripts take them. The scripts impose the crystal's symmetry and the acoustic sum rule, and find the modes."}, "notes": ["Our DFT code calculated the vibrations at Γ from displacements in r²SCAN+D4, for the relaxed crystal, in its magnetic order."], "structure": {"cell": {"a": 5.107, "c": 14.163}, "sites": [["Mn", "6c", 0, 0, 0.1417], ["Ti", "6c", 0, 0, 0.3532], ["O", "18f", 0.0153, 0.3746, 0.922]], "relaxed_in": "r²SCAN+D4", "starting_structure": "a measured one from the Crystallography Open Database"}, "values": {"lowest_optical_vibration_at_Γ_in_cm⁻¹": 164, "highest_vibration_at_Γ_without_the_longitudinal_shift_in_cm⁻¹": 671}, "notes_on_the_results": {"notes": ["Optical vibrations at Γ in cm⁻¹, each with the element that has the largest share of its kinetic energy: 164 (89% Mn), 197 (×2, 90% Mn), 212 (×2, 58% Mn), 222 (53% Mn), 241 (88% Ti), 265 (×2, 92% O), 287 (×2, 72% O), 330 (×2, 52% Ti), 362 (99% O), 367 (72% O), 409 (×2, 92% O), 467 (×2, 70% O), 475 (99% O), 478 (58% O), 515 (×2, 86% O), 599 (×2, 86% O), 658 (99% O), 671 (95% O). In a polar crystal these are the transverse frequencies.", "Each element's frequency in cm⁻¹, if one of its atoms moved in every primitive cell, all in step, with the other atoms held, as a root mean square over sites and directions: Mn 197, Ti 340 and O 442. The root mean square of all the frequencies at Γ, with the three acoustic ones as zero, is 385 cm⁻¹."]}, "run_times": {"this_calculation": ["Our DFT code, r²SCAN+D4 finite-difference Γ-point phonons with their ground state (10 atoms, 162 k-points, spin-polarised): 6.0 min on 16 vCPUs (Intel Xeon)."]}}